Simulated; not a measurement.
{"formula": "Ca2CeN2", "space_group": "R-3m", "property": "relaxed structure and formation energy", "method": {"name": "r²SCAN+rVV10", "program": "dft", "known_error": "On layered crystals in our tests, it missed measured formation enthalpies by 0.08 eV per atom and volumes by 1.9% on average. Its competing phases and elements may have used any of our builds. Put on one zero, their energies agreed within 0.13 meV per atom in nine of ten, but about one magnetic run in fifty ended in another state."}, "notes": ["A learned potential took the relaxation's first steps, and DFT finished it. No distortion of lower symmetry was looked for, except any that an order of spins or orbitals brings, so the crystal may be unstable against one.", "The hull is built from a list of measured and predicted phases of these elements, in the same method. Most of those were relaxed by a learned potential and then loosely by DFT, which in a few left the potential's cell as it was.", "The states at the Fermi level are averaged over about 0.1 eV.", "The formation energy is relative to fcc Ca, fcc Ce and N₂ molecules.", "Our list of phases has no other structure of this formula, so none was compared.", "r²SCAN leaves the 4f electron of trivalent Ce at the Fermi level, which can make an insulator a metal. A partly filled 4f shell has several states in r²SCAN, and a calculation can end in one that is up to 0.1 eV per atom above the lowest.", "r²SCAN+rVV10 can give a metal moments that are too large, or that the real one lacks, and can choose the wrong order.", "The moment on Ce is the spin alone, without the orbital moment, which opposes the spin and is usually larger."], "caution": "Some of these results are doubtful; see the notes after them.", "structure": {"cell": {"a": 3.581, "c": 27.538}, "sites": [["Ca", "6c", 0, 0, 0.2326], ["Ce", "3a", 0, 0, 0], ["N", "6c", 0, 0, 0.3842]], "relaxed_in": "r²SCAN+rVV10", "before_relaxation": {"source": "a calculated one from the Alexandria database", "space_group": "R-3m", "cell": {"a": 3.596, "c": 27.488}, "sites": [["Ca", "6c", 0, 0, 0.2318], ["Ce", "3a", 0, 0, 0], ["N", "6c", 0, 0, 0.3833]]}}, "values": {"formation_energy_eV_per_atom": -1.255, "energy_above_hull_meV_per_atom": 6, "cohesive_energy_eV_per_atom": 4.93, "band_gap_eV": 0.0, "states_at_fermi_level_per_eV_per_atom": 0.58, "unenhanced_sommerfeld_coefficient_mJ_per_K2_per_mol_of_atoms": 1.36, "density_g_per_cm3": 4.04, "volume_Å3_per_atom": 20.39, "magnetic_order": "ferromagnetic", "kind_of_order_is_decided_in_this_method": false, "net_moment_μB_per_formula_unit": 0.66, "dimensions_of_bonding": 2, "is_polar": false, "nearest_neighbours_Å": {"Ca–N": 2.48, "Ce–N": 2.5}, "neighbours": {"Ca": "3 N at 2.48 Å [CaN₃, with angles of 92°]", "Ce": "6 N at 2.50 Å, 6 Ca at 3.46 Å and 6 Ce at 3.58 Å [CeN₆ octahedron]", "N": "3 Ca at 2.48 Å and 3 Ce at 2.50 Å"}, "shortest_distances_of_other_pairs_Å": {"Ca–Ca": 3.58}, "lowest_mixture_of_other_formulas": [{"formula": "CaCeN2", "space_group": "R-3m", "share_of_atoms": 0.8, "formation_energy_eV_per_atom": -1.576, "structure_is_by_analogy": true}, {"formula": "Ca", "share_of_atoms": 0.2}], "energy_above_that_mixture_meV_per_atom": 6}, "notes_on_the_results": {"notes": ["Through its 3 N, Ca shares edges with 3 Ce, and corners with 6 Ca (Ca–N–Ca 92°) and 3 Ce. Through its 6 N, Ce shares edges with 6 Ca and 6 Ce, and corners with 6 Ca.", "The strongest bonds, judged by their lengths, form layers, and the shortest contact between those is Ca–Ca at 4.18 Å.", "The relaxed crystal is itself among the listed phases, one from Alexandria.", "The magnetic order is undecided, since the lowest states are too close to rank with confidence."]}, "run_times": {"relaxation_and_ground_state": ["The learned potential PET-MAD, first guess at the structure, which DFT may not use (5 atoms): 18 s on 4 vCPUs (AMD EPYC).", "r²SCAN+rVV10 single point, 9 runs: from 9 s (5 atoms, 121 k-points, spin-polarised, light settings) to 19 s (10 atoms, 196 k-points, spin-polarised, light settings) on 4 vCPUs (Intel Xeon), summing to 2.0 min.", "r²SCAN+rVV10 single point, 7 runs (spin-polarised, light settings): from 6 s (10 atoms, 72 k-points) to 2.1 min (20 atoms, 400 k-points) on 16 vCPUs, summing to 3.6 min.", "r²SCAN+rVV10 relaxation, 4 runs (spin-polarised): from 16 s (5 atoms, 968 k-points, 4 steps) to 34 s (10 atoms, 484 k-points, 3 steps) on 16 vCPUs, summing to 91 s.", "r²SCAN+rVV10 single point with band energies (5 atoms, 968 k-points, bands at 267 k-points, spin-polarised): 15 s on 16 vCPUs (Intel Xeon).", "Together these used 95 vCPU-minutes."]}}